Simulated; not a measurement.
{"what": "Modifying a surface, as before an etch: N replaced by 2 O, on bare cubic TaN(100)", "coverage": "8 exchanges in the cell, which is 10.4 per nm², or 1 for each (1×1) cell of the unreconstructed face", "series": "The coverage changes, through 1, 2, 4, 6 and 8 in the cell.", "method": "Plane-wave PAW DFT in our DFT code, with a smooth cutoff centred on 570 eV, a shifted 4×4 mesh, a dipole correction, and Gaussian smearing of 0.2 eV, extrapolated to zero. Slabs and gases were relaxed in r²SCAN+rVV10. RPBE and rev-vdW-DF2 are single points on the r²SCAN+rVV10 structures and lattice, and of those only rev-vdW-DF2 has dispersion. The cell keeps the untreated lattice, so a modified layer can be strained. Energies have no zero-point, thermal or spin–orbit terms, and none is a barrier. Each slab's energy had a search for lower electronic states, spin-polarised ones included. Each gas is the lowest of a few shapes, in each functional's own lowest spin, which needn't be the measured ground state.", "starting_surface": "Ta₃₂N₃₂, over 77.0 Å². The slab was cut from the bulk crystal, with 4 atomic layers. The lowest 2 are held at the bulk's places.", "search": "Basin hopping with short anneals, on the learned potentials PET-MAD-XS and PET-MAD-S (1.6), which have no spin, tried 25,802 structures, with the added atoms on the surface, in its bonds and beneath it. From the lowest, 200 more were tried on another learned potential. The lowest structures at a neighbouring coverage (after a further search) were also tried here, first on a learned potential. The structure shown was missed by this coverage's own search, and taken from another calculation of the same atoms. The surface's own atoms could move, but none was added or lost beyond the exchange, which fixes only the net composition. A structure didn't count if a molecule had come off, if two like added atoms had bonded, if one lay among the held atoms, or if it stood over 6 Å above the starting top. DFT calculated 18 of them and relaxed 6, with PET-MAD-S choosing the optimiser's steps. DFT ranked them without spin, apart from the few that had a search for lower states, and then tried 15 of the others again with spin. The lowest in this cell needn't be the real surface's form, nor one that it can reach.", "known_errors": "This surface's values haven't been checked against measurements. On elemental metals, r²SCAN+rVV10 overbound 14 measured adatoms by a mean 12% of their bonds (0.41 eV), and RPBE erred by 5%. Against nine measured enthalpies of reactions among main-group gases, the bare electronic energies were off by a mean 2% (0.16 eV) in r²SCAN+rVV10, 8% in RPBE, 5% in rev-vdW-DF2 and 2% in HSE06. Against four of tungsten's fluorides, which also lack spin–orbit coupling, r²SCAN+rVV10 overbound by a mean 7% (0.9 eV). Removal energies haven't been checked against measurements, and aren't etch rates. They can jump by several eV between coverages, with how well the hole heals. Of about 1,600 whose remaining atoms another calculation also reached, a fifth were over 10% lower with the rest in its lowest known form. RPBE's removal energies can be far below the others'. In one test each on Si, TiN and HfO₂, relaxing the slabs in RPBE at its own volume raised them by 1, 5 and 19% (up to 0.65 eV), which closed under a fifth of that difference. A second search, twice as hard and from another seed, ended over 0.05 eV a cell above or below the first in 3 of 78 plain overlayers, and in 33 of 76 rebuilt layers. Those 33 differed by a median 3% of the mean reaction energy (0.04 eV), and four by over 10%. On the same structures and one k-point, VASP differed from our DFT code by a mean 0.7% in both 173 reaction energies (0.01 eV) and 100 removal energies (0.03 eV). Lower structures can still have been missed. A rebuilt layer's shift of levels depends on the structure that its search ended in, which all the methods share. In 76 such layers a second search moved it by a mean 22% (0.24 eV) in r²SCAN+rVV10, and by up to 2 eV, with a change of sign. It moved 78 plain overlayers' shifts by a mean 4%, and seven of those by 0.05 to 0.5 eV. We relaxed four structures on this face again in r²SCAN+rVV10, on a slab with two more free layers. That lowered their mean reaction energies by 1 to 6% (0.06 to 0.30 eV), and moved their changes of the work function by at most 8%. The thicker slab needn't be converged either.", "doubts": ["Some of these results are doubtful; see the notes after them."], "lowest_structure_in_r²SCAN+rVV10": "Back bonds broken in the cell, besides those of the atoms that were exchanged: 7. Added atoms that lie beneath a neighbour: 6. Atoms other than H, N, O, S and halogens that lie over 1.2 Å from the starting places that they best match: 5 Ta (up to 3.4 Å; 4 lifted by over 1.5 Å, and at most 2.8).", "reaction_energies_eV (negative is downhill)": [{"reaction": "N(surface) + 2 H₂O(g) → 2 O(surface) + NH₃(g) + 1/2 H₂(g)", "mean_from_the_starting_surface": {"r²SCAN+rVV10": -2.75, "RPBE": -2.3, "rev-vdW-DF2": -2.37}, "methods_on_its_sign": "they agree", "mean_from_6_to_8_in_the_cell": {"r²SCAN+rVV10": -2.25, "RPBE": -1.66, "rev-vdW-DF2": -1.92}}, {"reaction": "N(surface) + O₂(g) → 2 O(surface) + 1/2 N₂(g)", "mean_from_the_starting_surface": {"r²SCAN+rVV10": -6.72, "RPBE": -6.22, "rev-vdW-DF2": -6.38}, "methods_on_its_sign": "they agree"}], "taking_off_an_atom": {"about": "The energy to take one atom of the surface into the gas, alone or with ligands from within 5 Å. PET-MAD-S ranked up to 12 unlike atoms that have enough within that reach, mostly with only their own and the nearest others, and DFT relaxed what the easiest of those left behind. That had no further search, so each value is an upper bound on its reaction's energy in this cell. A lone atom was taken from a modified site. Bonds and moves are net changes, since a like atom can drop into the hole. Only these products were tried.", "from_this_surface": [{"leaves_as": "TaO(g)", "its_unpaired_electrons_in_r²SCAN+rVV10": 1, "energy_eV": {"r²SCAN+rVV10": 8.82, "RPBE": 6.37, "rev-vdW-DF2": 8.09}, "methods_on_the_sign": "they agree", "bonds_cut": {"Ta–O": 4}, "net_bonds_gained_by_the_rest": {"Ta–O": -2}, "its_ligands": "It had 1 of its 1 ligand already.", "atoms_tried": 7, "largest_move_of_the_rest_Å": 1.82, "doubts": ["Some of these results are doubtful; see the notes after them."], "with_the_rest_in_its_lowest_known_form": {"about": "Another calculation reached a lower structure of the remaining atoms, by taking TaO off the surface with N replaced by 2 O (8 in the cell), in another structure of that surface. Getting there from this one may take several hops, which weren't calculated.", "energy_eV": {"r²SCAN+rVV10": 7.5, "RPBE": 5.35, "rev-vdW-DF2": 6.92}, "doubts": ["Some of these results are doubtful; see the notes after them."], "notes_on_the_results": {"doubts": ["It's magnetic in r²SCAN+rVV10 (1.8 μB over all atoms) but hardly or not at all in RPBE, so that may be r²SCAN's known excess of magnetism."]}}, "notes_on_the_results": {"doubts": ["It's magnetic in r²SCAN+rVV10 (2.0 μB over all atoms) but hardly or not at all in RPBE, so that may be r²SCAN's known excess of magnetism."]}}, {"leaves_as": "TaO₂(g)", "its_unpaired_electrons_in_r²SCAN+rVV10": 1, "energy_eV": {"r²SCAN+rVV10": 7.15, "RPBE": 4.87, "rev-vdW-DF2": 6.45}, "methods_on_the_sign": "they agree", "bonds_cut": {"Ta–N": 1, "Ta–O": 4}, "its_ligands": "It had 2 of its 2 ligands already.", "atoms_tried": 7, "largest_move_of_the_rest_Å": 1.02, "doubts": ["Some of these results are doubtful; see the notes after them."], "with_the_rest_in_its_lowest_known_form": {"about": "Another calculation reached a lower structure of the remaining atoms, by taking TaO₂ off the surface with N replaced by 2 O (8 in the cell), in another structure of that surface. Getting there from this one may take several hops, which weren't calculated.", "energy_eV": {"r²SCAN+rVV10": 6.62, "RPBE": 4.33, "rev-vdW-DF2": 5.93}, "doubts": ["Some of these results are doubtful; see the notes after them."], "notes_on_the_results": {"doubts": ["It's magnetic in r²SCAN+rVV10 (2.4 μB over all atoms) but hardly or not at all in RPBE, so that may be r²SCAN's known excess of magnetism."]}}, "notes_on_the_results": {"doubts": ["It's magnetic in r²SCAN+rVV10 (2.3 μB over all atoms) but hardly or not at all in RPBE, so that may be r²SCAN's known excess of magnetism."]}}, {"leaves_as": "NO(g)", "its_unpaired_electrons_in_r²SCAN+rVV10": 1, "energy_eV": {"r²SCAN+rVV10": 9.29, "RPBE": 7.84, "rev-vdW-DF2": 8.64}, "methods_on_the_sign": "they agree", "bonds_cut": {"Ta–N": 4, "Ta–O": 2}, "its_ligands": "It had none of its 1 ligand, and took 1 from other atoms.", "atoms_tried": 2, "largest_move_of_the_rest_Å": 1.9, "doubts": ["Some of these results are doubtful; see the notes after them."], "notes_on_the_results": {"doubts": ["It's magnetic in r²SCAN+rVV10 (1.9 μB over all atoms) but hardly or not at all in RPBE, so that may be r²SCAN's known excess of magnetism."]}}], "from_the_starting_surface": [{"leaves_as": "Ta(g)", "its_unpaired_electrons_in_r²SCAN+rVV10": 3, "energy_eV": {"r²SCAN+rVV10": 9.05, "RPBE": 7.91, "rev-vdW-DF2": 9.18}, "methods_on_the_sign": "they agree", "bonds_cut": {"Ta–N": 5}, "atoms_tried": 1, "largest_move_of_the_rest_Å": 0.29}]}, "the_modified_layer": {"about": "All in r²SCAN+rVV10, as means over each group. For the surface's own atoms, two numbers are the values before and after the modification. Bonds are judged by distance. A back bond joins two of the starting surface's atoms, other than H and terminal groups, and counts as broken once it's 25% longer or another atom has gone into it. ICOHP (more negative for a stronger covalent bond, and not a bond energy) and the bond order ICOBI come from our DFT code's own, still provisional projection, and compare only between bonds of the same elements. Bader's charges are left out where their basins are in doubt. Löwdin's depend on the projection, and show only trends.", "added_atoms": [{"atoms": "7 O, bonded to 2 Ta", "height_over_those_Å": 0.64, "Bader_charge_e": -1.16, "Löwdin_charge_e": -0.62, "O–Ta": {"length_Å": 1.929, "range_Å": [1.79, 2.13], "ICOHP_eV": -6.99, "ICOBI": 0.91}}, {"atoms": "6 O, bonded to 3 Ta, with at least one of those over 0.6 Å above it", "height_over_those_Å": 0.3, "Bader_charge_e": -1.29, "Löwdin_charge_e": -0.69, "O–Ta": {"length_Å": 2.071, "range_Å": [1.9, 2.17], "ICOHP_eV": -4.81, "ICOBI": 0.58}}, {"atoms": "2 O, bonded to 3 Ta", "height_over_those_Å": 0.71, "Bader_charge_e": -1.27, "Löwdin_charge_e": -0.66, "O–Ta": {"length_Å": 2.074, "range_Å": [2.02, 2.11], "ICOHP_eV": -4.69, "ICOBI": 0.57}}, {"atoms": "1 O, bonded to 1 Ta", "height_over_those_Å": 1.63, "Bader_charge_e": -0.95, "Löwdin_charge_e": -0.5, "O–Ta": {"length_Å": 1.713, "ICOHP_eV": -12.3, "ICOBI": 1.96}}], "lowest_and_highest_added_atom_over_the_starting_top_Å": [-0.37, 4.13], "mean_distance_to_the_nearest_like_added_atom_Å": {"O": 2.65}, "the_surface's_atoms": [{"atoms": "6 Ta, bonded to 1 O of the added atoms", "rise_Å": -0.05, "Bader_charge_e": [1.65, 1.67], "change_of_Löwdin_charge_e": 0.15, "back_bonds_an_atom": {"before": 6.0, "kept": 4.0, "lost_in_the_exchange": 2.0}, "kept_back_bonds": {"to": "N", "length_Å": [2.224, 2.233], "ICOHP_eV": [-3.31, -3.53], "ICOBI": [0.391, 0.452]}}, {"atoms": "2 Ta, bonded to 3 O of the added atoms", "rise_Å": 0.56, "Bader_charge_e": [1.9, 2.6], "change_of_Löwdin_charge_e": 0.55, "back_bonds_an_atom": {"before": 5.0, "kept": 2.0, "broken": 0.5, "lost_in_the_exchange": 2.5}, "kept_back_bonds": {"to": "N", "length_Å": [2.184, 2.111], "ICOHP_eV": [-4.1, -4.84], "ICOBI": [0.573, 0.639]}}, {"atoms": "2 Ta, bonded to 4 O of the added atoms", "rise_Å": -0.09, "Bader_charge_e": [1.9, 1.77], "change_of_Löwdin_charge_e": 0.11, "back_bonds_an_atom": {"before": 5.0, "kept": 1.0, "lost_in_the_exchange": 4.0}, "kept_back_bonds": {"to": "N", "length_Å": [2.219, 2.17], "ICOHP_eV": [-3.92, -4.0], "ICOBI": [0.54, 0.509]}}, {"atoms": "1 lifted Ta, bonded to 4 O of the added atoms", "rise_Å": 1.95, "Bader_charge_e": [1.9, 2.7], "change_of_Löwdin_charge_e": 0.61, "back_bonds_an_atom": {"before": 5.0, "kept": 1.0, "broken": 2.0, "lost_in_the_exchange": 2.0}, "kept_back_bonds": {"to": "N", "length_Å": [2.224, 1.893], "ICOHP_eV": [-3.89, -8.01], "ICOBI": [0.527, 1.213]}}, {"atoms": "3 lifted Ta, bonded to 5 O of the added atoms", "rise_Å": 2.11, "Bader_charge_e": [1.9, 2.91], "change_of_Löwdin_charge_e": 0.82, "back_bonds_an_atom": {"before": 5.0, "kept": 0.0, "broken": 1.3, "lost_in_the_exchange": 3.7}}], "broken_back_bonds_in_the_cell": 7, "the_cell's_net_and_summed_absolute_moments_μB": {"after": [2.1, 2.0], "note": "1.9 of that last sum lies on the held atoms at the slab's back, and not in the modified layer."}}, "levels_eV": {"work_function_before_and_after": {"r²SCAN+rVV10": [3.12, 5.37], "RPBE": [2.94, 5.11], "rev-vdW-DF2": [3.52, 5.52]}, "its_change": {"r²SCAN+rVV10": 2.24, "RPBE": 2.16, "rev-vdW-DF2": 2.01}}, "other_structures": {"others_that_r²SCAN+rVV10_relaxed_to_within_0.01_to_0.2_eV_a_cell": 2, "some_with_other_sites_or_bonds (which needn't be the next lowest)": [{"r²SCAN+rVV10_energy_above_this_one_eV_a_cell": 0.06, "added_atoms": "6 O bonded to 3 Ta; 5 O bonded to 2 Ta; 3 O bonded to 3 Ta, with at least one of those over 0.6 Å above it; 2 O bonded to 1 Ta. Broken bonds of the surface's own: 8."}, {"r²SCAN+rVV10_energy_above_this_one_eV_a_cell": 0.08, "added_atoms": "6 O bonded to 2 Ta; 4 O bonded to 3 Ta; 4 O bonded to 3 Ta, with at least one of those over 0.6 Å above it; 1 O bonded to 1 Ta; 1 O bonded to 2 Ta, with at least one of those over 0.6 Å above it. Broken bonds of the surface's own: 7."}]}, "structure": {"about": "Relaxed in r²SCAN+rVV10, in Cartesian Å, and without its 32 deepest atoms.", "cell": [[8.774, 0.0, 0.0], [0.0, 8.774, 0.0], [0.0, 0.0, 26.0]], "added": ["O 6.40 8.65 12.91", "O 8.69 0.89 11.58", "O 8.62 4.21 10.86", "O 6.03 5.58 10.84", "O 7.86 7.28 10.68", "O 3.95 4.32 10.65", "O 4.98 8.28 10.50", "O 2.40 6.52 10.49", "O 1.95 2.24 10.48", "O 6.79 1.95 10.43", "O 8.70 2.13 8.53", "O 2.41 8.62 8.51", "O 6.79 4.37 8.50", "O 0.01 6.30 8.45", "O 2.16 4.40 8.43", "O 6.46 0.11 8.42"], "others": ["Ta 6.88 0.05 11.28", "Ta 0.01 2.33 10.44", "Ta 4.25 6.37 10.39", "Ta 7.64 5.54 9.94", "Ta 3.18 3.20 9.49", "N 4.46 2.03 8.57", "Ta 4.43 8.63 8.51", "N 4.30 6.46 8.50", "Ta 2.09 6.55 8.38", "Ta 6.56 2.22 8.33", "Ta 4.25 6.56 6.47", "Ta 6.60 4.30 6.45", "Ta 4.51 2.23 6.43", "Ta 8.67 2.19 6.43", "Ta 2.14 8.58 6.42", "Ta 0.08 6.55 6.42", "N 0.00 8.76 6.38", "N 4.40 0.02 6.38", "Ta 6.64 0.18 6.38", "Ta 2.17 4.49 6.35", "N 4.39 4.38 6.35", "N 8.77 4.36 6.34", "N 2.18 2.19 6.32", "N 6.57 6.59 6.31"]}, "second_search": {"method": "A random sample of series was searched again, twice as hard and from another seed, with the same DFT.", "lowest_structure_in_r²SCAN+rVV10": "Back bonds broken in the cell, besides those of the atoms that were exchanged: 7. Added atoms that lie beneath a neighbour: 6. Atoms other than H, N, O, S and halogens that lie over 1.2 Å from the starting places that they best match: 5 Ta (up to 3.4 Å; 4 lifted by over 1.5 Å, and at most 2.8).", "mean_energy_of N(surface) + 2 H₂O(g) → 2 O(surface) + NH₃(g) + 1/2 H₂(g), eV": {"r²SCAN+rVV10": -2.75, "RPBE": -2.3, "rev-vdW-DF2": -2.37}, "change_of_the_work_function_eV": {"r²SCAN+rVV10": 2.25, "RPBE": 2.17, "rev-vdW-DF2": 2.01}}, "notes_on_the_results": {"doubts": ["It's magnetic in r²SCAN+rVV10 (2.0 μB over all atoms) but hardly or not at all in RPBE, so that may be r²SCAN's known excess of magnetism.", "In r²SCAN+rVV10 the work function of the slab's held back has moved by -0.21 eV (5%), so the slab is thin for this layer."]}, "run_times": ["r²SCAN+rVV10 relaxation of the starting surface in our DFT code, with other functionals' single points (64 atoms): 1,971 s on 16 vCPUs (AMD EPYC).", "r²SCAN+rVV10 relaxations of a gas in our DFT code, with other functionals' single points, 9 runs (1 to 4 atoms): 29 to 1,274 s each on 8 vCPUs (AMD EPYC).", "r²SCAN+rVV10 relaxations with the treatment undone, in our DFT code (64 atoms): 180 s on 32 vCPUs (Intel Xeon).", "r²SCAN+rVV10 relaxations of the surfaces that products leave behind, in our DFT code, with other functionals' single points, 3 runs (63 to 70 atoms): 1,240 to 6,959 s each on 32 vCPUs (AMD EPYC, AMD EPYC 9755).", "basin hopping on the learned potentials PET-MAD-XS and PET-MAD-S (1.6), 5 runs (72 atoms): 1,651 to 4,384 s each on 16 vCPUs (AMD EPYC, Intel Xeon).", "random changes to structures, with no calculation, 2 runs: 6 to 9 s each on 4 vCPUs (AMD EPYC).", "relaxations with a learned potential, and not DFT, 3 runs (72 atoms): 1 to 32 s each on one shared H100.", "r²SCAN+rVV10 relaxations of a coverage's candidates in our DFT code, with other functionals' single points, 4 runs (72 atoms): 2,425 to 11,418 s each on 32 vCPUs (AMD EPYC, Intel Xeon)."]}